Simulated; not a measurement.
{"formula": "La2O3", "space_group": "Ia-3", "property": "a dopant's or impurity's charge states, levels and formation energy", "of": {"defect": "interstitial Co"}, "series": ["Guests between the atoms in La2O3 (Ia-3)", "Co between the atoms in different crystals"], "results": {"r²SCAN": {"method": {"name": "r²SCAN supercell at one k-point, searched from several starting structures in PBEsol, corrected for its size, and set against HSE06's band edges, with the energies of the states that are stable or nearly so from a larger supercell of 160 atoms", "program": "VASP 6.6.1 for the supercells and the alignment of the band edges, and our DFT code for the host's permittivities, gap in HSE06 and competing phases, with our own scripts for the search, the relaxations and the size correction", "known_error": "As it's run here, against 10 measured levels of interstitials (all in Si or Ge), this method was 0.08 eV off on average, or 7% of the gap (18% at worst), where guessing mid-gap is 27% off. Any that it didn't find in the gap (2) count as at its edge. That passed our mark. The tests of the method as it's run here weren't blind: the calculation, and our rules for which values count, were refined after results on those cases had been seen, though nothing was fitted to them. Formation energies were checked only for 8 interstitial 3d metals in Si, and were 0.43 eV (16%) from measured ones on average, and mostly too low.", "formation_energies": "They are VASP's, all lowered by 0.06 eV, which is our DFT code's difference from it on single points at a charge of +2, each with its own elements. That is because VASP's PAW files here are lighter. At a charge of +4 the shifted energy still lies about 0.12 eV above our DFT code's."}, "values": {"host_band_gap_in_HSE06_eV": 4.92, "stable_charges": [4, 3, 2, 1, 0, -1, -2], "transition_levels": [{"charges": "+4/+3", "above_valence_band_eV": 0.62, "below_conduction_band_eV": 4.3}, {"charges": "+3/+2", "above_valence_band_eV": 0.69, "below_conduction_band_eV": 4.24}, {"charges": "+2/+1", "above_valence_band_eV": 2.77, "below_conduction_band_eV": 2.15}, {"charges": "+1/0", "above_valence_band_eV": 3.7, "below_conduction_band_eV": 1.23}, {"charges": "0/-1", "above_valence_band_eV": 4.04, "below_conduction_band_eV": 0.89}, {"charges": "-1/-2", "above_valence_band_eV": 4.57, "below_conduction_band_eV": 0.36}], "formation_energy_with_fermi_level_at_valence_band_top_eV": {"+6": -4.09, "+5": -4.85, "+4": -4.87, "+3": -4.25, "+2": -3.56, "+1": -0.79, "0": 2.91, "-1": 6.95, "-2": 11.52, "-3": 16.64}, "formation_energy_with_fermi_level_in_mid_gap_eV": 1.37, "growth_for_these_energies": {"favours_the_defect": "most", "chemical_potentials_from_elements_at_0_K_eV": {"Co": 0.0}, "in_equilibrium_with": ["elemental Co"]}, "unpaired_electrons": {"+4": 1, "+3": 0, "+2": 3, "+1": 2, "0": 1, "-1": 0, "-2": 1}, "capture_of_a_carrier": {"charge_before": 1, "captures": "hole", "zero_phonon_line_eV": 2.77, "relaxation_energy_eV": 1.47, "mean_phonon_energy_meV": null, "huang_rhys_factor": null, "classical_barrier_to_nonradiative_capture_eV": null, "emission_peak_if_radiative_eV": 1.3, "emission_width_at_300_K_eV": null}}, "bader_charges": {"method": "Bader's partition of r²SCAN's density in our DFT code, on VASP's structures and spins, in units of e. They are usually much smaller than formal charges.", "by_the_cell's_charge": {"+4": {"guest": 1.54, "nearest_neighbours": [{"element": "O", "count": 6, "mean_charge": -1.22, "in_the_perfect_crystal": -1.4}]}, "+3": {"guest": 1.32, "nearest_neighbours": [{"element": "O", "count": 6, "mean_charge": -1.28, "in_the_perfect_crystal": -1.4}]}, "+2": {"guest": 1.17, "nearest_neighbours": [{"element": "O", "count": 4, "mean_charge": -1.35, "in_the_perfect_crystal": -1.4}]}, "+1": {"guest": 0.67, "nearest_neighbours": [{"element": "O", "count": 3, "mean_charge": -1.35, "in_the_perfect_crystal": -1.4}]}, "0": {"guest": 0.15, "nearest_neighbours": [{"element": "O", "count": 2, "mean_charge": -1.33, "in_the_perfect_crystal": -1.4}]}, "−1": {"guest": -0.18, "nearest_neighbours": [{"element": "O", "count": 2, "mean_charge": -1.34, "in_the_perfect_crystal": -1.4}]}, "−2": {"guest": -0.47, "nearest_neighbours": [{"element": "La", "count": 1, "mean_charge": 1.75, "in_the_perfect_crystal": 2.1}, {"element": "O", "count": 2, "mean_charge": -1.33, "in_the_perfect_crystal": -1.4}]}}}, "second_code": {"method": "Our DFT code repeated the stable states in r²SCAN as single points on VASP's structures and spins, with its own PAW files and its own energies of the elements. It then searched each for a lower electronic state, with the spin free and the atoms held. The structures, the band edges, any change in a larger supercell and any hydrogen-like estimate are taken from the first calculation, so those aren't checked.", "levels_above_valence_band": {"(+4/+3)": {"VASP_eV": 0.62, "dft_eV": 0.72, "difference_as_percent_of_the_gap": 2.0}, "(+3/+2)": {"VASP_eV": 0.69, "dft_eV": 0.71, "difference_as_percent_of_the_gap": 0.4}, "(+2/+1)": {"VASP_eV": 2.77, "dft_eV": 2.8, "difference_as_percent_of_the_gap": 0.5}, "(+1/0)": {"VASP_eV": 3.7, "dft_eV": 3.71, "difference_as_percent_of_the_gap": 0.2}, "(0/−1)": {"VASP_eV": 4.04, "dft_eV": 4.07, "difference_as_percent_of_the_gap": 0.5}, "(−1/−2)": {"VASP_eV": 4.57, "dft_eV": 4.53, "difference_as_percent_of_the_gap": -0.7}}, "formation_energy_from_the_elements_in_mid_gap": {"VASP_eV": 1.43, "dft_eV": 1.37, "difference_as_percent": -4.1}, "search_by_charge": {"+4": "It found no state more than 0.05 eV lower.", "+3": "It found no state more than 0.05 eV lower.", "+2": "It found no state more than 0.05 eV lower.", "+1": "It found no state more than 0.05 eV lower.", "0": "It found no state more than 0.05 eV lower.", "−1": "It found no state more than 0.05 eV lower.", "−2": "It found no state more than 0.05 eV lower."}}, "g0w0": {"method": "Our DFT code ran G₀W₀ from r²SCAN, without spin–orbit coupling, on the host's own cell, with a k-mesh of 2×2×2, and on the defect's closed shells, with the supercell's 80 sites and one k-point. A closed shell's quasiparticle gives the level with the atoms held, and our own code corrects that for the cell's size, taking its charge as a point. VASP's energy of the relaxation that follows is added where an electron leaves, and subtracted where one arrives. A level that takes several electrons at once is the mean of its steps. These levels weren't converged in the cell's size or checked against measurements, and a d or f level can depend strongly on the functional from which G₀W₀ starts.", "host's_gap_eV": 5.26, "levels": {"(+4/+3)": {"r²SCAN's_level_as_percent_of_HSE06's_gap": 13, "G₀W₀'s_level_above_its_valence_band_eV": 0.64, "as_percent_of_its_gap": 12, "steps": [{"from_charge": 3, "to_charge": 4, "G₀W₀'s_level_with_the_atoms_held_eV": 0.05, "r²SCAN's_relaxation_energy_eV": 0.64, "change_in_a_larger_supercell_eV": -0.06}]}, "(0/−1)": {"r²SCAN's_level_as_percent_of_HSE06's_gap": 82, "G₀W₀'s_level_above_its_valence_band_eV": 4.33, "as_percent_of_its_gap": 82, "steps": [{"from_charge": -1, "to_charge": 0, "G₀W₀'s_level_with_the_atoms_held_eV": 3.55, "r²SCAN's_relaxation_energy_eV": 0.8, "change_in_a_larger_supercell_eV": -0.01}]}, "(−1/−2)": {"r²SCAN's_level_as_percent_of_HSE06's_gap": 93, "G₀W₀'s_level_above_its_valence_band_eV": 4.93, "as_percent_of_its_gap": 94, "steps": [{"from_charge": -1, "to_charge": -2, "G₀W₀'s_level_with_the_atoms_held_eV": 5.53, "r²SCAN's_relaxation_energy_eV": 0.59, "change_in_a_larger_supercell_eV": -0.01}]}}}}, "HSE06": {"method": {"name": "HSE06 supercell at one k-point, with the atoms relaxed from where r²SCAN left them after a search in PBEsol, and also from where the other hybrid did, and corrected for its size, with r²SCAN's changes of energy in a larger supercell of 160 atoms", "program": "Our DFT code, after the semilocal runs in VASP 6.6.1, with our own scripts for the search, the relaxations and the size correction", "known_error": "As it's run here, against 9 measured levels of interstitials (all in Si or Ge), this method was 0.13 eV off on average, or 12% of the gap (28% at worst), where guessing mid-gap is 26% off. Any that it didn't find in the gap (2) count as at its edge. That missed our pass mark, since it lacked over a fifth of the levels. It gave no value for 1 more. The tests of the method as it's run here weren't blind: the calculation, and our rules for which values count, were refined after results on those cases had been seen, though nothing was fitted to them."}, "values": {"host_band_gap_eV": 4.94, "stable_charges": [4, 2, 1, 0, -1, -2], "further_charges_may_be_stable": true, "transition_levels": [{"charges": "+4/+2", "above_valence_band_eV": 0.35, "below_conduction_band_eV": 4.6}, {"charges": "+2/+1", "above_valence_band_eV": 3.11, "below_conduction_band_eV": 1.84}, {"charges": "+1/0", "above_valence_band_eV": 4.06, "below_conduction_band_eV": 0.88}, {"charges": "0/-1", "above_valence_band_eV": 4.55, "below_conduction_band_eV": 0.4}, {"charges": "-1/-2", "above_valence_band_eV": 4.59, "below_conduction_band_eV": 0.35}], "capture_of_a_carrier": {"charge_before": 1, "captures": "hole", "zero_phonon_line_eV": 3.11, "relaxation_energy_eV": 1.58, "mean_phonon_energy_meV": null, "huang_rhys_factor": null, "classical_barrier_to_nonradiative_capture_eV": null, "emission_peak_if_radiative_eV": 1.53, "emission_width_at_300_K_eV": null}}}, "DD-RSH-CAM": {"method": {"name": "DD-RSH-CAM supercell at one k-point, with the atoms relaxed from where r²SCAN left them after a search in PBEsol, and corrected for its size, with r²SCAN's changes of energy in a larger supercell of 160 atoms", "program": "Our DFT code, after the semilocal runs in VASP 6.6.1, with our own scripts for the search, the relaxations and the size correction", "known_error": "As it's run here, against 9 measured levels of interstitials (all in Si or Ge), this method was 0.23 eV off on average, or 20% of the gap (54% at worst), and mostly too high, where guessing mid-gap is 26% off. Any that it didn't find in the gap (2) count as at its edge. That missed our pass mark, since it lacked over a fifth of the levels. It gave no value for 1 more. The tests of the method as it's run here weren't blind: the calculation, and our rules for which values count, were refined after results on those cases had been seen, though nothing was fitted to them."}, "values": {"stable_charges": null, "transition_levels": null}}}, "agreement": "The functionals r²SCAN and HSE06 agree that this defect can turn positive (a donor level) or negative (an acceptor level), but not on its charges: in r²SCAN it is stable at a charge of +4, +3, +2, +1, 0, −1 and −2; in HSE06 at +4, +2, +1, 0, −1 and −2. A level counts here however deep it is, and needn't dope the crystal. Further charges may be stable in HSE06. The defect has no settled list of charges in DD-RSH-CAM. Of the levels that can be compared, (0/−1) differs most: r²SCAN and HSE06 put it 82% and 92% of the way up their gaps, and differ by 10% of the gap. Levels that aren't settled in DD-RSH-CAM are left out of this comparison, and may differ more. These results aren't independent: the hybrids start from r²SCAN's structures and spins, or from each other's, and try no other charge, and r²SCAN takes HSE06's band edges. At a charge of +3 their spins differ, with a net moment of 0 μB in r²SCAN and 2 μB in HSE06.", "formation_energy_from_the_elements_in_mid_gap": {"about": "The guest comes from its element at 0 K, and any atom that it replaces returns to its own, so no compound limits their chemical potentials. The Fermi level is in the middle of HSE06's gap, and each method has its own lowest charge there. The elements have r²SCAN's structures and magnetic orders in each method, but for weak moments and moves worth under 0.05 eV, and any change that r²SCAN found in a larger supercell is added in each. Unless it's noted otherwise, the r²SCAN and rev-vdW-DF2 values are VASP's, shifted by our DFT code's difference from it on single points in r²SCAN. The HSE06 value comes from the same code and supercells as its levels, with no dispersion forces. The rev-vdW-DF2 value comes from single points in VASP on r²SCAN's structures and spins, at each charge within 0.5 eV of the lowest in r²SCAN. HSE06's and rev-vdW-DF2's formation energies haven't been checked against measurements. The charge in mid-gap is +2 in r²SCAN, +2 in HSE06, +1 in rev-vdW-DF2. HSE06's value rests on elemental Co, and a hybrid is poorly suited to a magnetic metal.", "r²SCAN": {"program": "VASP, shifted towards our DFT code", "charge": 2, "energy_eV": 1.37}, "HSE06": {"program": "our DFT code", "charge": 2, "energy_eV": 0.39, "by_charge_with_fermi_level_at_valence_band_top_eV": {"+4": -5.25, "+2": -4.55, "+1": -1.44, "0": 2.62, "−1": 7.16, "−2": 11.75}}, "rev-vdW-DF2": {"program": "VASP, shifted towards our DFT code", "charge": 1, "energy_eV": 2.21}, "agreement": {"on_the_sign": "they agree", "spread_eV": 1.82, "spread_as_percent_of_the_mean_size": 138}}, "explaining_quantities": {"about": "These are for the first supercell, and the charges that came out stable, except those whose energy is only an estimate. Each functional relaxes from the last one's structure, and stops once it's predicted to gain under 8 meV more (16 in r²SCAN, after its first step), so distances may be a few hundredths of an Å off its own minimum, or still the last one's. One k-point can split bonds that should be equal, by as much as 6% for a soft centre in a narrow gap, and so a splitting of that size doesn't show a real distortion. A guest's move off its site may be false too. Orbitals are Kohn–Sham ones at the supercell's one k-point, which misses the band edges, and count from that functional's own valence-band top with no correction for the cell's charge, so they aren't transition levels. The nearest atoms needn't all be bonded.", "host_band_edges_on_r²SCAN's_structure_with_the_mean_potentials_aligned": {"r²SCAN": {"valence_band_top_eV": 0.0, "conduction_band_bottom_eV": 3.9}, "HSE06": {"valence_band_top_eV": -0.68, "conduction_band_bottom_eV": 4.25}}, "host_static_permittivity_in_r²SCAN_principal_values": [17.3, 17.3, 17.3], "r²SCAN": {"moments_and_shares": "within VASP's atomic spheres", "by_charge": {"+4": {"nearest_atoms_Å": {"O": [1.94, 1.94, 1.96, 1.96, 1.97, 1.97]}, "largest_move_of_a_host_atom_Å": 0.63, "the_cell's_moment_μB": 1, "moment_on_the_guest_μB": 1.0, "highest_filled_orbital": {"eV": 0.0, "percent_on_the_guest": 41}, "lowest_empty_orbital": {"eV": 0.89, "percent_on_the_guest": 81}}, "+3": {"nearest_atoms_Å": {"O": [2.02, 2.02, 2.02, 2.02, 2.02, 2.02]}, "largest_move_of_a_host_atom_Å": 0.54, "the_cell's_moment_μB": 0, "highest_filled_orbital": {"eV": 0.42, "percent_on_the_guest": 73}, "lowest_empty_orbital": {"eV": 2.64, "percent_on_the_guest": 71}}, "+2": {"nearest_atoms_Å": {"O": [1.94, 1.94, 2.02, 2.02]}, "largest_move_of_a_host_atom_Å": 0.53, "the_cell's_moment_μB": 3, "moment_on_the_guest_μB": 2.5, "highest_filled_orbital": {"eV": 0.86, "percent_on_the_guest": 73}, "lowest_empty_orbital": {"eV": 3.04, "percent_on_the_guest": 83}}, "+1": {"nearest_atoms_Å": {"O": [1.92, 1.94, 2.03], "La": [2.8]}, "largest_move_of_a_host_atom_Å": 0.3, "the_cell's_moment_μB": 2, "moment_on_the_guest_μB": 1.86, "highest_filled_orbital": {"eV": 1.63, "percent_on_the_guest": 82}, "lowest_empty_orbital": {"eV": 3.7, "percent_on_the_guest": 72}}, "0": {"nearest_atoms_Å": {"O": [1.82, 1.82], "La": [2.53, 3.04]}, "largest_move_of_a_host_atom_Å": 0.27, "the_cell's_moment_μB": 1, "moment_on_the_guest_μB": 1.09, "highest_filled_orbital": {"eV": 2.58, "percent_on_the_guest": 85}, "lowest_empty_orbital": {"eV": 3.76, "percent_on_the_guest": 76}}, "-1": {"nearest_atoms_Å": {"O": [1.88, 1.88], "La": [2.38, 3.01]}, "largest_move_of_a_host_atom_Å": 0.19, "the_cell's_moment_μB": 0, "highest_filled_orbital": {"eV": 2.79, "percent_on_the_guest": 84}, "lowest_empty_orbital": {"eV": 3.97, "percent_on_the_guest": 21}}, "-2": {"nearest_atoms_Å": {"O": [1.9, 1.9], "La": [2.3, 2.96]}, "largest_move_of_a_host_atom_Å": 0.22, "the_cell's_moment_μB": 1, "moment_on_the_guest_μB": -0.17, "highest_filled_orbital": {"eV": 3.41, "percent_on_the_guest": 25}, "lowest_empty_orbital": {"eV": 4.18, "percent_on_the_guest": 6}}}}, "HSE06": {"moments_and_shares": "Hirshfeld's and Voronoi's, in our DFT code", "by_charge": {"+4": {"nearest_atoms_Å": {"O": [1.93, 1.93, 1.94, 1.94, 1.95, 1.95]}, "largest_move_of_a_host_atom_Å": 0.64, "the_cell's_moment_μB": 1, "moment_on_the_guest_μB": 1.23, "highest_filled_orbital": {"eV": -0.09, "percent_on_the_guest": 0}, "lowest_empty_orbital": {"eV": 2.76, "percent_on_the_guest": 42}}, "+2": {"nearest_atoms_Å": {"O": [1.95, 1.95, 2.03, 2.03]}, "largest_move_of_a_host_atom_Å": 0.51, "the_cell's_moment_μB": 3, "moment_on_the_guest_μB": 2.59, "highest_filled_orbital": {"eV": 0.23, "percent_on_the_guest": 43}, "lowest_empty_orbital": {"eV": 4.8, "percent_on_the_guest": 52}}, "+1": {"nearest_atoms_Å": {"O": [1.93, 1.95, 2.04], "La": [2.8]}, "largest_move_of_a_host_atom_Å": 0.28, "the_cell's_moment_μB": 2, "moment_on_the_guest_μB": 1.87, "highest_filled_orbital": {"eV": 1.56, "percent_on_the_guest": 80}, "lowest_empty_orbital": {"eV": 5.14, "percent_on_the_guest": 6}}, "0": {"nearest_atoms_Å": {"O": [1.83, 1.83], "La": [2.53, 3.04]}, "largest_move_of_a_host_atom_Å": 0.28, "the_cell's_moment_μB": 1, "moment_on_the_guest_μB": 1.11, "highest_filled_orbital": {"eV": 2.52, "percent_on_the_guest": 69}, "lowest_empty_orbital": {"eV": 4.9, "percent_on_the_guest": 20}}, "-1": {"nearest_atoms_Å": {"O": [1.89, 1.89], "La": [2.32, 3.01]}, "largest_move_of_a_host_atom_Å": 0.2, "the_cell's_moment_μB": 0, "highest_filled_orbital": {"eV": 2.65, "percent_on_the_guest": 64}, "lowest_empty_orbital": {"eV": 4.87, "percent_on_the_guest": 23}}, "-2": {"nearest_atoms_Å": {"O": [1.91, 1.91], "La": [2.27, 2.98]}, "largest_move_of_a_host_atom_Å": 0.22, "the_cell's_moment_μB": 1, "moment_on_the_guest_μB": -0.22, "highest_filled_orbital": {"eV": 3.92, "percent_on_the_guest": 27}, "lowest_empty_orbital": {"eV": 5.23, "percent_on_the_guest": 10}}}}}, "structure": {"host": {"relaxed_in": "r²SCAN", "relaxed_by": "our DFT code", "cell": {"a": 11.379}, "sites": [["La", "8a", 0, 0, 0], ["La", "24d", 0.2789, 0, 0.25], ["O", "48e", 0.102, 0.1393, 0.6285]], "starting_structure": "a calculated one from the Materials Project"}, "defect_in_r²SCAN": {"supercell_vectors_Å": [[0.0, 0.0, -11.379], [0.0, 11.379, 0.0], [11.379, 0.0, 0.0]], "the_16_nearest_atoms_from_the_guest_by_charge_Å": {"+4": [["O", 0.81, 1.2, -1.29], ["O", -0.81, -1.2, 1.29], ["O", 1.21, -1.3, -0.82], ["O", -1.21, 1.3, 0.82], ["O", -1.3, -0.83, -1.22], ["O", 1.3, 0.83, 1.22], ["La", -3.05, -0.04, 0.23], ["La", 3.05, 0.04, -0.23], ["La", -0.04, 0.24, 3.05], ["La", -0.24, -3.06, -0.05], ["La", 0.24, 3.06, 0.05], ["La", 0.04, -0.24, -3.06], ["O", -4.08, 1.24, -1.42], ["O", 4.08, -1.24, 1.42], ["O", -1.42, 4.08, -1.24], ["O", 1.42, -4.08, 1.24]], "+3": [["O", -1.33, -0.88, -1.24], ["O", 1.24, -1.33, -0.88], ["O", 0.88, 1.24, -1.33], ["O", -1.24, 1.33, 0.88], ["O", 1.33, 0.88, 1.24], ["O", -0.88, -1.24, 1.33], ["La", 0.23, 3.01, 0.04], ["La", -0.04, 0.24, 3.01], ["La", 3.01, 0.04, -0.24], ["La", -0.24, -3.01, -0.04], ["La", 0.04, -0.24, -3.01], ["La", -3.01, -0.04, 0.24], ["O", 1.24, -1.42, 4.08], ["O", 4.08, -1.24, 1.42], ["O", 1.42, -4.08, 1.24], ["O", -4.08, 1.24, -1.42]], "+2": [["O", -1.14, 1.07, 1.14], ["O", -1.14, -1.07, -1.15], ["O", 1.04, -1.27, 1.17], ["O", 1.04, 1.27, -1.17], ["La", 2.87, 0.0, 0.0], ["O", 1.86, -1.51, -1.68], ["O", 1.86, 1.51, 1.67], ["La", 0.26, -3.0, -0.36], ["La", 0.26, 3.0, 0.36], ["La", 0.3, 0.11, 3.02], ["La", 0.29, -0.1, -3.02], ["La", -3.09, 0.0, 0.0], ["O", -0.89, -4.13, 1.39], ["O", -0.9, 4.14, -1.39], ["O", -1.32, -1.42, 4.02], ["O", -1.33, 1.42, -4.02]], "+1": [["O", -0.96, 1.4, 0.89], ["O", -0.94, -0.83, -1.47], ["O", 1.4, -1.1, 0.97], ["La", 0.51, 0.41, 2.73], ["La", 0.48, -2.71, -0.67], ["La", -2.87, 0.3, -0.31], ["O", 2.05, 1.81, 1.34], ["La", 3.01, 0.35, -0.36], ["O", 1.64, 1.93, -1.75], ["O", 2.06, -1.17, -2.0], ["La", 0.5, 3.22, -0.02], ["La", 0.51, 0.3, -3.23], ["O", -1.12, -1.12, 3.72], ["O", -0.7, -3.85, 1.05], ["O", -3.72, -1.16, 1.38], ["La", -2.36, -2.83, 2.5]], "0": [["O", 0.5, -1.19, -1.28], ["O", 0.5, 1.19, 1.28], ["La", 2.53, 0.0, 0.0], ["La", -0.94, -0.03, 2.89], ["La", -0.95, 0.03, -2.89], ["O", -2.14, 1.65, -1.42], ["O", -2.14, -1.65, 1.42], ["La", -0.95, 2.9, 0.28], ["La", -0.95, -2.9, -0.28], ["O", -2.51, 1.47, 1.69], ["O", -2.51, -1.47, -1.68], ["La", -3.42, 0.0, 0.0], ["O", 3.28, 1.48, -1.73], ["O", 3.29, -1.49, 1.73], ["O", 3.65, 1.61, 1.39], ["O", 3.65, -1.61, -1.39]], "-1": [["O", 0.42, -1.24, -1.35], ["O", 0.43, 1.24, 1.35], ["La", 2.38, 0.0, 0.0], ["La", -1.0, -0.03, 2.84], ["La", -1.0, 0.04, -2.84], ["La", -1.0, 2.85, 0.3], ["La", -1.01, -2.85, -0.29], ["O", -2.24, -1.67, 1.42], ["O", -2.24, 1.68, -1.42], ["La", -3.45, 0.0, 0.0], ["O", -2.62, 1.47, 1.72], ["O", -2.62, -1.47, -1.72], ["O", 3.22, 1.49, -1.75], ["O", 3.22, -1.49, 1.76], ["O", 3.57, -1.62, -1.4], ["O", 3.57, 1.62, 1.4]], "-2": [["O", 0.34, 1.26, 1.38], ["O", 0.34, -1.26, -1.37], ["La", 2.3, 0.0, 0.0], ["La", -1.07, 0.09, -2.76], ["La", -1.07, -0.09, 2.77], ["La", -1.08, 2.8, 0.26], ["La", -1.08, -2.8, -0.25], ["O", -2.43, 1.71, -1.42], ["O", -2.43, -1.71, 1.43], ["O", -2.71, -1.46, -1.7], ["O", -2.71, 1.45, 1.7], ["La", -3.57, 0.0, 0.0], ["O", 3.15, 1.51, -1.78], ["O", 3.15, -1.51, 1.79], ["O", 3.48, 1.63, 1.4], ["O", 3.48, -1.64, -1.4]]}}}, "notes": {"on all the methods": ["Charges from +7 to −3 were calculated, in a supercell of 80 atoms whose images lie 11.4 Å apart. There, at one mean-value k-point, away from Γ, VASP relaxed 189 defect structures with PBEsol, and then, with r²SCAN, the best at each charge that the defect held. A relaxation stops, often at its first step in the second functional, once it is predicted to gain under 4 meV more in the first or 8 meV in the second (16 after its first step), and that gain is counted. One that runs out of steps may have up to 50 meV left. The size correction (after Kumagai and Oba) uses a static permittivity of 17.3. Of the structures in PBEsol, 108 began from random places, at charges of +5, +4, +3, +2, +1, 0, −1, −2 and −3, and eight of these came to no usable end. Where PBEsol left other forms near the best there, the lowest few were relaxed in r²SCAN too. Last, six in PBEsol began from the best structure of a nearby charge. That stage, with its finds carried to nearby charges, lowered the first supercell's own state by 0.61 eV at +2 and 0.18 eV at +1. Since the first supercell's size can decide between close structures, two more of them, at charges of +5 and +4, were relaxed in r²SCAN in a larger one too. No clearly lower state came of that.", "Only its likeliest places and some random ones were calculated, so a lower one may have been missed.", "A guest that takes a host atom's site, and leaves that atom between the others, can count as this defect too, but the search often misses such forms. The values aren't compared with those of the two as separate defects, which may cost less.", "Every value leaves out spin–orbit coupling, which in r²SCAN hardly changes the host's gap.", "The host was relaxed with its symmetry kept. On a coarser k-mesh that both codes took, VASP's gap with the supercell's PAW files differs from our DFT code's in HSE06 by +0.018 eV (+0.4%), and in DD-RSH-CAM by −0.001 eV (+0.0%).", "DD-RSH-CAM's share of exact exchange comes from the electronic permittivity in r²SCAN, and wasn't made self-consistent. Fitted to the screening in the random-phase approximation on r²SCAN's bands, its inverse range is 1.35 Å⁻¹.", "The search can still miss a lower structure. In 91 settled defects of a random sample, twelve further random starting structures at each charge that they held lowered the least energy at some Fermi level by over 0.1 eV in 11, in r²SCAN's first supercell. The median of those falls was 0.4 eV (17% of the gap), and the largest 1.9 eV. Counting unstable charges too, 27 of 424 states fell by over 0.1 eV. This record's values include no such further random structures.", "At a charge of +1, the stage with random starts replaced the search's earlier state, for a gain of under 0.5 eV. That earlier state didn't go on to any larger supercell or hybrid, where it could be the lower. ", "To scale any error here, 0.1 eV is 2% of this crystal's gap in HSE06. The tests and other runs of ours that the methods' notes cite mostly used earlier builds of the programs."], "on r²SCAN": ["Aligned by the mean electrostatic potential, HSE06's valence-band top lies 0.67 eV below r²SCAN's, and its conduction-band bottom 0.35 eV above r²SCAN's, whose gap is 3.90 eV with the supercell's settings. Unless it is said below, a deep level stays put while those edges move, so its depth changes by that edge's shift.", "With r²SCAN, VASP also relaxed the states that are stable or nearly so in a larger supercell, of 160 atoms whose images lie 16.1 Å apart, and corrected them likewise. That changed their energies by +0.30 eV at +5, +0.18 eV at +4, +0.12 eV at +3, 0.00 eV at +2, +0.01 eV at +1, 0.00 eV at 0, −0.01 eV at −1, −0.03 eV at −2 and −0.05 eV at −3. The results include those changes, while the structures and the relaxation that follows a capture are the first cell's. Any other charge takes the change of the nearest one that was repeated. Counting from the valence-band top, the first cell alone gave (+5/+4) at 0.10 eV; (+4/+3) at 0.68 eV; (+3/+2) at 0.80 eV; (+2/+1) at 2.77 eV; (+1/0) at 3.71 eV; (0/−1) at 4.05 eV; (−1/−2) at 4.58 eV. A still larger cell might move (+3/+2) by up to as much again, either way.", "At a charge of +3, it has 6 O at 2.02 Å. At a charge of +2, with three unpaired electrons and 87% of the atoms' spin on one Co, it has 4 O at 1.94 to 2.02 Å. At a charge of +4, with one unpaired electron and 91% of the atoms' spin on one Co, it has 6 O at 1.94 to 1.97 Å. At a charge of +1, with two unpaired electrons and 92% of the atoms' spin on one Co, it has 3 O at 1.92 to 2.03 Å. At a charge of 0, with one unpaired electron and 90% of the atoms' spin on one Co, it has 2 O at 1.82 Å.", "At a charge of +1 the defect can capture a hole from the valence-band top, which frees 2.77 eV. The atoms then move, by 5.5 amu^½ Å in mass-weighted distance, and give 1.47 eV to phonons, so the emission peaks at 1.30 eV. Of that relaxation, 0.33 eV is the correction for the cell's size, mostly for the ions' polarisation beyond it. The motion and its forces are only those within the cell. Any error in HSE06's gap passes into these energies. So this capture's relaxation probably includes a step from one well to another, which one pair of parabolas doesn't describe, and no phonon energy, Huang–Rhys factor, barrier or width is given. This isn't the light of a transition within Co's own d or f shells, which wasn't calculated. The hole is taken from its band's edge, though by this method it first traps itself in this crystal, by 0.36 eV, which would lower the zero-phonon line by as much. In our tests of an earlier version of this method in GaN, emission peaks were 0.15 to 0.9 eV too low, or 4 to 26% of its gap.", "Where Co has a partly filled d or f shell, its levels are less sure, since r²SCAN misplaces such a shell. Much of the conduction-band bottom lies on La, whose 4f levels r²SCAN misplaces, so the defect's levels are less sure than usual.", "With the Fermi level at the valence-band top, the formation energy is −3.20 eV at a charge of +7. By these runs that charge is never stable, and in a larger cell the defect may not keep it.", "With the Fermi level less than 1.78 eV above the valence-band top its energy is below zero, so it would form until it had pushed the Fermi level back.", "At a charge of +6 and +5, where it isn't stable, the last carriers may be the band's own, which only so small a cell holds near the defect. The size correction reaches 3.5 eV in the first supercell, so the energy at a charge of +6, +5 and +4 is less sure. The level (+4/+3) lies inside r²SCAN's own valence band, and would leave the gap if it moved with that edge to HSE06's. The charge +3 is stable by only 0.03 eV, which is within this method's error, so it may not be stable at all. Its structure at a charge of −1 and −2 isn't described here, and may differ by bonds that are broken or made. HSE06 often makes so wide a gap too narrow, by a few tenths of an eV or, in the widest, by over 2 eV, so levels may lie further from one edge or both than is given, and one just inside the true gap may be missed. The edges' error also passes into the formation energies of charged states, and of those with a shallow or localised carrier.", "The chemical potentials rest on energies at 0 K in r²SCAN, by our DFT code, of the elements, the host and any competing phases, each relaxed within its symmetry and searched for lower magnetic states in small cells. Those phases were picked from lists of known and predicted crystals by earlier calculations and learned potentials' estimates, so one may have been missed. Unmeasured cells that seem to be only the host with a little of the guest weren't counted.", "Only the nearest neighbours are listed, so longer bonds may be left out."], "on HSE06": ["Our DFT code then relaxed the perfect cell and 19 of the defect's structures in HSE06, on the same lattice. The perfect cell's atoms moved by up to 0.01 Å, which gained 0.01 eV, and the defect's structures were given the same moves beforehand. The valence-band top and the gap of 4.94 eV are HSE06's by our DFT code for the crystal's own cell, whose atoms were relaxed likewise, but on a k-mesh and with its symmetry kept. That widened the gap by 0.02 eV.", "At each structure's end our DFT code searched for a lower electronic state, with the net spin free. The atoms were held in that search, so it can miss a state that is lower only once they have moved. For the states that count it found none more than 0.03 eV lower.", "At a charge of +7 the defect was also relaxed from the structure and spin that it has in DD-RSH-CAM, which gave no clearly lower state that it holds tightly. At a charge of +5 the defect was also relaxed from the structure and spin that it has in DD-RSH-CAM, which gave no clearly lower state that it holds tightly. At a charge of +3 the defect was also relaxed from the structure and spin that it has in DD-RSH-CAM, which gave no clearly lower state that it holds tightly.", "With r²SCAN, VASP also relaxed the states that are stable or nearly so in a larger supercell, of 160 atoms whose images lie 16.1 Å apart, and corrected them likewise. That changed their energies by +0.30 eV at +5, +0.18 eV at +4, +0.12 eV at +3, 0.00 eV at +2, +0.01 eV at +1, 0.00 eV at 0, −0.01 eV at −1, −0.03 eV at −2 and −0.05 eV at −3. HSE06 wasn't run in that cell, and its energies at those charges are given the same changes. A still larger cell might move a level by up to as much again, either way. Any other charge takes the change of the nearest one that was repeated.", "As the Fermi level rises through the gap, the defect's charge goes from +4 to +2, then +1, then 0, then −1, then −2. (+4/+2) lies 0.35 eV above the valence-band top and 4.60 eV below the conduction-band bottom. It takes more than one electron at once, but there the charge +3 lies 0.02 eV higher, so near that a negative U isn't shown. (+2/+1) lies 3.11 eV above the valence-band top and 1.84 eV below the conduction-band bottom. (+1/0) lies 4.06 eV above the valence-band top and 0.88 eV below the conduction-band bottom. (0/−1) lies 4.55 eV above the valence-band top and 0.40 eV below the conduction-band bottom. (−1/−2) lies 4.59 eV above the valence-band top and 0.35 eV below the conduction-band bottom.", "Counting from the valence-band top, the study from r²SCAN's energies, in HSE06's gap of 4.92 eV on r²SCAN's structure, has (+4/+3) at 0.62 eV; (+3/+2) at 0.69 eV; (+2/+1) at 2.77 eV; (+1/0) at 3.70 eV; (0/−1) at 4.04 eV; (−1/−2) at 4.57 eV.", "At a charge of +4, with one unpaired electron and 81% of the atoms' spin on one Co, it has 6 O at 1.94 Å. At a charge of +2, with three unpaired electrons and 86% of the atoms' spin on one Co, it has 4 O at 1.95 to 2.03 Å. At a charge of +1, with two unpaired electrons and 91% of the atoms' spin on one Co, it has 3 O at 1.93 to 2.04 Å. At a charge of 0, with one unpaired electron and 85% of the atoms' spin on one Co, it has 2 O at 1.83 Å. At a charge of −1, it has 2 O at 1.89 Å.", "In HSE06 some of the charge is in a band at a charge of +6, so that state is left out.", "The defect's own relaxation in HSE06 gained 0.43 eV at +7, 0.07 eV at +5, 0.03 eV at +4, 0.28 eV at +3, 0.02 eV at +2, 0.02 eV at +1, 0.02 eV at 0, 0.03 eV at −1, 0.02 eV at −2 and 0.03 eV at −3.", "At a charge of +1 the defect can capture a hole from the valence-band top, which frees 3.11 eV. The atoms then move, by 5.3 amu^½ Å in mass-weighted distance, and give 1.58 eV to phonons, so the emission peaks at 1.53 eV. Of that relaxation, 0.35 eV is the correction for the cell's size, mostly for the ions' polarisation beyond it. The motion and its forces are only those within the cell. Any error in HSE06's gap passes into these energies. So this capture's relaxation probably includes a step from one well to another, which one pair of parabolas doesn't describe, and no phonon energy, Huang–Rhys factor, barrier or width is given. This isn't the light of a transition within Co's own d or f shells, which wasn't calculated. This hybrid's light, as it's calculated here, wasn't checked against measurement.", "Where Co has a partly filled d or f shell, its levels are less sure, since its starting structures and spins come from semilocal functionals, and a hybrid too can misplace such a shell. Much of the conduction-band bottom lies on La, whose 4f levels r²SCAN misplaces, so the defect's levels are less sure than usual.", "The charge −1 is stable by only 0.02 eV, which is within this method's error, so it may not be stable at all. HSE06 often makes so wide a gap too narrow, by a few tenths of an eV or, in the widest, by over 2 eV, so levels may lie further from one edge or both than is given, and one just inside the true gap may be missed.", "Only the nearest neighbours are listed, so longer bonds may be left out."], "on DD-RSH-CAM": ["Our DFT code then relaxed the perfect cell and 16 of the defect's structures in DD-RSH-CAM, on the same lattice. The perfect cell's atoms moved by up to 0.01 Å, which gained 0.02 eV, and the defect's structures were given the same moves beforehand. The valence-band top and the gap of 6.22 eV are DD-RSH-CAM's by our DFT code for the crystal's own cell, whose atoms were relaxed likewise, but on a k-mesh and with its symmetry kept. That widened the gap by 0.03 eV. DD-RSH-CAM's share of exact exchange falls from 100% at short range to 25% at long range, which is the inverse of the crystal's electronic permittivity, and is half way between at 0.4 Å.", "At each structure's end our DFT code searched for a lower electronic state, with the net spin free. The atoms were held in that search, so it can miss a state that is lower only once they have moved. At a charge of +7 the state that counts is that search's, with eight unpaired electrons, and lies 0.62 eV below the state with four unpaired electrons from which the search began, which is part of its gain on relaxing. At a charge of +5 the state that counts is that search's, with six unpaired electrons, and lies 0.07 eV below the state with two unpaired electrons from which the search began, which is part of its gain on relaxing. At a charge of −1 that search didn't finish. At a charge of −2 that search didn't finish.", "With r²SCAN, VASP also relaxed the states that are stable or nearly so in a larger supercell, of 160 atoms whose images lie 16.1 Å apart, and corrected them likewise. That changed their energies by +0.30 eV at +5, +0.18 eV at +4, +0.12 eV at +3, 0.00 eV at +2, +0.01 eV at +1, 0.00 eV at 0, −0.01 eV at −1, −0.03 eV at −2 and −0.05 eV at −3. DD-RSH-CAM wasn't run in that cell, and its energies at those charges are given the same changes. A still larger cell might move a level by up to as much again, either way. Any other charge takes the change of the nearest one that was repeated.", "Its levels in DD-RSH-CAM aren't settled, since not every run finished soundly.", "Counting from the valence-band top, the study from r²SCAN's energies, in HSE06's gap of 4.9 eV, has (+4/+3) at 0.62 eV; (+3/+2) at 0.69 eV; (+2/+1) at 2.77 eV; (+1/0) at 3.70 eV; (0/−1) at 4.04 eV; (−1/−2) at 4.57 eV. That puts (+4/+3) 4.30 eV, (+3/+2) 4.24 eV, (+2/+1) 2.15 eV, (+1/0) 1.23 eV, (0/−1) 0.89 eV and (−1/−2) 0.36 eV below HSE06's conduction-band bottom.", "These further numbers aren't settled. A state at a charge of −3 isn't counted, since our DFT code's search led to an electronic state 0.48 eV lower, for which there is no sound result. If it is counted, then by DD-RSH-CAM's own states, at +7, +5, +4, +3, +2, +1, −1, −2 and −3, (+7/+5) lies 0.18 eV above the valence-band top, (+5/+3) lies 0.84 eV above the valence-band top, (+3/+2) lies 1.05 eV above the valence-band top, (+2/+1) lies 0.99 eV below the conduction-band bottom, (+1/−2) lies 0.40 eV below the conduction-band bottom and the uncounted state at a charge of −3 misses being stable by 0.23 eV."]}, "run_times": ["HSE06 single point, with a search for lower states, in our DFT code, 2 runs (80 to 81 atoms): 20 to 39 s each on one H100.", "HSE06 relaxation, with a search for lower states, in our DFT code, 16 runs (80 to 81 atoms): 20 to 215 s each on one H100.", "HSE06 band edges of the host in our DFT code (40 atoms): 65 s on 16 vCPUs (Intel Xeon).", "HSE06 relaxation of the host's own cell in our DFT code (40 atoms): 213 s on 8 vCPUs (Intel Xeon).", "HSE06 band edges of the host in our DFT code (40 atoms): 107 s on 8 vCPUs (AMD EPYC).", "HSE06 relaxation, with a search for lower states, in our DFT code, 4 runs (81 atoms): 4,000 to 8,726 s each on 8 vCPUs (AMD EPYC 9755).", "DD-RSH-CAM single point, with a search for lower states, in our DFT code (80 atoms): 868 s on 8 vCPUs (AMD EPYC).", "DD-RSH-CAM relaxation, with a search for lower states, in our DFT code, 5 runs (80 to 81 atoms): 792 to 26,340 s each on 8 vCPUs (AMD EPYC, AMD EPYC 9755).", "DD-RSH-CAM band edges of the host in our DFT code (40 atoms): 56 s on 16 vCPUs (AMD EPYC).", "DD-RSH-CAM relaxation of the host's own cell in our DFT code (40 atoms): 200 s on 8 vCPUs (AMD EPYC).", "DD-RSH-CAM band edges of the host in our DFT code (40 atoms): 292 s on 8 vCPUs (Intel Xeon).", "DD-RSH-CAM relaxation, with a search for lower states, in our DFT code, 3 runs (81 atoms): 147 to 918 s each on one H100.", "DD-RSH-CAM relaxation, with a search for lower states, in our DFT code, which ended unfinished, 6 runs: 21,602 to 21,603 s each on 8 vCPUs (AMD EPYC 9755).", "DD-RSH-CAM relaxation, with a search for lower states, in our DFT code, in which at least one calculation stopped for want of memory, 3 runs (81 atoms): 15,727 to 26,455 s each on 8 vCPUs (AMD EPYC 9755).", "HSE06 single point of a reference in our DFT code (2 atoms): 372 s on 8 vCPUs (AMD EPYC).", "r²SCAN single point, with a search for lower states, in our DFT code, 8 runs (80 to 81 atoms): 114 to 702 s each on 8 vCPUs (AMD EPYC, AMD EPYC 9755, Intel Xeon).", "r²SCAN single point of a reference in our DFT code (2 atoms): 17 s on 8 vCPUs (AMD EPYC).", "G₀W₀ of the host in our DFT code (40 atoms): 53 s on 16 vCPUs (AMD EPYC).", "G₀W₀ of a doped supercell in our DFT code, 2 runs (81 atoms): 227 to 231 s each on 16 vCPUs (Intel Xeon)."]}